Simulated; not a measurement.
{"formula": "RbKNiH6", "space_group": "P3m1", "property": "orbital make-up of the electronic states", "method": {"name": "r²SCAN+rVV10, with Löwdin's projections of the states", "program": "our DFT code", "known_error": "In our tests on 61 crystals, our DFT code and VASP agreed within 0.05 eV on a centre and 1 point on a share nine times in ten, but another choice of orbitals often changes a share by 10 to 60% of itself, and typically moves a centre by 0.1 eV, or by 0.3 for an early metal's d and 0.7 for a metal's p."}, "notes": ["Our DFT code projects the states on free atoms' orbitals, made orthogonal by Löwdin's method, and our own script averages over energy, so counts and shares are approximate.", "A shell's centre is the mean energy of the middle 80% of its filled states, over all its element's atoms, and its marks are the means around their 10% and 90% points. Its count includes its share of the bonds, so a formally empty shell has one too.", "Energies are from the valence-band top, and states are counted down to −12 eV, or −17 for Rb 4p and K 3p. A shell may have gaps between its marks, so its centre is a mean and needn't be a level. Weight in a distant band can pull a mark far out, and the centre too.", "The shares of the highest filled and the lowest empty state are means over any states that are degenerate with them. Those within 0.3 eV can differ, since a flatter band nearby can outweigh that state.", "The rest of the states lies in shells that aren't named, such as most elements' outer s, or in no orbital, as between the atoms. Most metals' empty p shells aren't projected on, so their neighbours' counts and shares take in part of that weight.", "These states are calculated without spin–orbit coupling, which would split Rb 4p.", "The remaining notes are on the crystal's structure and ground state.", "The gap in r²SCAN+rVV10 is typically 20 to 30% too narrow, by our tests."], "caution": "The crystal's structure or ground state is in some doubt; see the notes after the results.", "structure": {"cell": {"a": 5.408, "c": 4.835}, "sites": [["Rb", "1a", 0, 0, 0], ["K", "1b", "1/3", "2/3", 0.4311], ["Ni", "1c", "2/3", "1/3", 0.6712], ["H", "3d", 0.5366, 0.4634, 0.8513], ["H", "3d", 0.7983, 0.2017, 0.4938]], "relaxed_in": "r²SCAN+rVV10", "starting_structure": "a calculated one from the Alexandria database"}, "values": {"filled_shells": {"Rb 4p": {"electrons_per_atom": 6.0, "centre_eV": -9.43, "lower_mark_eV": -9.5, "upper_mark_eV": -9.4}, "K 3p": {"electrons_per_atom": 6.0, "centre_eV": -12.28, "lower_mark_eV": -12.4, "upper_mark_eV": -12.2}, "Ni 3d": {"electrons_per_atom": 8.7, "centre_eV": -0.92, "lower_mark_eV": -2.5, "upper_mark_eV": -0.3}, "H 1s": {"electrons_per_atom": 1.3, "centre_eV": -1.42, "lower_mark_eV": -4.4, "upper_mark_eV": -0.4}}, "shares_within_0.3_eV_of_the_valence_band_top_percent": {"Ni 3d": 73, "H 1s": 26, "the rest": 1}, "shares_within_0.3_eV_of_the_conduction_band_bottom_percent": {"H 1s": 46, "Ni 3d": 26, "the rest": 28}, "shares_of_the_highest_filled_state_percent": {"H 1s": 97, "the rest": 3}, "shares_of_the_lowest_empty_state_percent": {"H 1s": 41, "Ni 3d": 26, "the rest": 33}}, "ground_state": {"method": "r²SCAN+rVV10", "program": "our DFT code", "energy_above_hull_meV_per_atom": 46, "magnetic_order": "none"}, "notes_on_the_results": {"notes": ["The highest energy at which Rb 4p holds most of the states is −9.34 eV, and the next band begins 4.20 eV above that. The highest energy at which K 3p holds most of the states is −12.19 eV, and the next band begins 2.65 eV above that.", "The remaining notes are on the crystal's structure and ground state.", "The crystal's strongest bonds, judged by their lengths, formed layers before its relaxation, and now form a three-dimensional network."]}, "run_times": {"this_property": ["Our DFT code, r²SCAN+rVV10 single point with density of states (9 atoms, 180 k-points, 12×12×12 k-mesh for the density of states): 16 s on 16 vCPUs (Intel Xeon)."]}}